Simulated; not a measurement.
{"fragment": "H", "formula": "H", "covered_by": "Nb*, 26 in the cell, or 16.9 a nm²", "face": "NbSi₂(10-12)", "about": "Part of a network of reactions for the thermal atomic layer deposition of NbSi2 on itself. The slab was cut from the crystal at rev-vdW-DF2's lattice (a = 4.810, c = 6.607 Å), and is 7.6 Å thick, with its lowest 52% of atoms held and Si outermost. In rev-vdW-DF2 it had the lowest surface energy, by only 1 to 3%, of 24 endings of 6 low-index faces that aren't polar, each in its smallest cell, at chemical potentials midway between those of the film's equilibria with its two neighbouring solids. In rev-vdW-DF2's tests of this slab with Cl, CO and an adatom, a finer k-mesh than the energies' moved an energy of adsorption by up to 0.006 eV (0.5%), a wider cell (where the site was the same) by 0.01 eV (1.0%), and more held layers by 0.03 eV (2.5%), where the percentages are of those energies' mean size.", "method": "Plane-wave PAW DFT in our DFT code. rev-vdW-DF2 made the structures and vibrations, from starts that learned potentials proposed, and r²SCAN+rVV10, optB88-vdW and RPBE are single points on those structures. optB88-vdW is close kin to rev-vdW-DF2, so their agreement shows little. RPBE has no dispersion, so it binds large fragments too weakly, to the slab and to each other. A star marks what is adsorbed. Energies are electronic, with no zero-point energy unless they say so. PET-MAD ran with D3 dispersion. The slab is Nb27Si60, with its lowest 45 atoms held, in a cell of 1.53 nm² by 25 Å, with a dipole correction. Its k-mesh is 2×2 shifted for structures and 3×3 shifted for energies, which are extrapolated from a Gaussian smearing of 0.2 eV. Each energy had a search for lower electronic states. rev-vdW-DF2's also tested for a magnet, and the other methods have spin only where it found one. In a bond or a structure the slab's atoms are marked (s) and the layer's (l), and z is from the slab's highest atom under the layer alone. Atoms count as bonded within 1.22 times the sum of their covalent radii plus 0.1 Å, and hollows of different stacking aren't told apart. Wavenumbers are with the slab held still, so by the reduced mass the stretch of a bond to one of its atoms is too low, by up to about half where that atom is much the lighter. The layer is held still too, so the stretch of a heavy atom's bond to one of its light atoms can be several times too low. The layer serves as the surface. Its atoms stay near their places in the lowest arrangement found in which all touch the slab, and none of the slab's moves by over about 1.8 Å. Each energy is taken against that layer alone. Whatever the equation names is added to the whole layer. Whether such a layer would form, or last at a process's temperature, isn't tested here.", "the_layer_alone_in_rev-vdW-DF2": {"copies_by_their_bonds": {"Nb to 1 Si": 9, "Nb to 1 Nb and 2 Si": 4, "Nb to 2 Nb and 5 Si": 3, "Nb to 1 Nb and 3 Si": 3, "Nb to 3 Nb and 4 Si": 3, "Nb to 2 Nb and 3 Si": 2, "Nb to 1 Nb and 1 Si": 1, "Nb to 2 Nb and 4 Si": 1}, "contacts_of_bonding_length_between_copies": {"Nb–Nb": 82}, "it_rebuilds_the_face": "It moves atoms of the slab by up to about 1.8 Å."}, "known_errors": ["Against 9 binding energies of H, O and small molecules on Ru, Rh and Ir, derived from measurements, the mean absolute error was 0.33 eV (29% of the mean size) in rev-vdW-DF2, 0.49 (43%) in r²SCAN+rVV10, 0.33 (29%) in optB88-vdW and 0.29 (25%) in RPBE. In rev-vdW-DF2, all of them were too strong. RPBE's error is mostly that of NH₃ and two alkanes, which it binds too weakly or not at all. In rev-vdW-DF2, 7 differences between them of over 0.2 eV (0.61 on average) were 25% off, and 100% had the right sign. So rev-vdW-DF2 missed our pass mark (0.2 eV and 25%, with differences under 50% off and 85% right in sign). Trends between faces are barely tested. No measured case had a halogen, a precursor or a large ligand, or was on Mo or a compound.", "That check is of clean faces. Among spectators only two values were checked, water's binding among O on Ru and CO's barrier to burning among O on Rh (with 0.44 of a layer, against the measured 0.5), and the mean absolute error was 0.18 eV (20% of the mean size) in rev-vdW-DF2, 0.33 (37%) in r²SCAN+rVV10, 0.18 (21%) in optB88-vdW and 0.27 (30%) in RPBE. These are too few for a pass.", "A lower arrangement may exist. A fragment that is no step's reactant has seldom had such a start.", "Of 161 random states and tops on covered faces, a search twice as long from another seed found one lower by over 0.1 eV for 29 (18%), by 1.12 eV at most, and only a higher one for 25. It found one for 1 of the 2 that had none.", "In 14 random cases with no spin in the narrower cells, VASP's r²SCAN+rVV10 gave the saddles' heights over their two ends within 0.008 eV of this program's on average (1.0% of their mean size), and 0.04 eV at worst."], "search": "The learned potential PET-MAD relaxed 32 starts. Another learned potential relaxed the lowest again, with more starts. DFT relaxed 5 of the proposed structures.", "reaction": "0.5 H2(g) → H*", "its_energy_eV": {"covered": {"rev-vdW-DF2": -0.92, "r²SCAN+rVV10": -1.03, "optB88-vdW": -0.9, "RPBE": -0.76, "range": "0.27 eV, 30% of their mean size (0.13 eV without RPBE)", "signs": "agree"}, "clean": {"rev-vdW-DF2": -0.45, "r²SCAN+rVV10": -0.54, "optB88-vdW": -0.42, "RPBE": -0.32}}, "rise_from_the_clean_face_eV": {"rev-vdW-DF2": -0.47, "r²SCAN+rVV10": -0.48, "optB88-vdW": -0.47, "RPBE": -0.45, "range": "0.03 eV, 6% of their mean size (0.01 eV without RPBE)", "signs": "agree"}, "in_rev-vdW-DF2": {"bonded": "H to 3 Nb", "bonded_on_the_clean_face": "H to 1 Nb and 1 Si", "bonds_to_the_slab_Å": {"H1–Nb(l)": [2.01, 2.07, 2.1]}, "bader_charge_e": -0.57, "work_function_eV": {"the_layer_alone": 4.13, "with_it": 4.12}, "wavenumbers_cm-1": "749 936 1142", "structure_Å": "H1 0.00 0.00 1.49; Nb(l) 0.12 -1.77 0.36; Nb(l) -1.84 0.34 0.76; Nb(l) 0.24 1.71 0.35"}, "doubts": ["Some of these results are doubtful; see the notes after them."], "notes_on_the_results": {"doubts": ["H* moves an atom of the slab or the layer by 1.6 Å, so it doesn't simply lie on the face as that was cut.", "In rev-vdW-DF2 2 of 5 starts of H* didn't stay as they were. The lowest of those moved an atom of the surface by 1.6 Å, 0.04 eV above the given state.", "The layer itself may not last. In rev-vdW-DF2 a structure of it in which one of the slab's atoms left its site lay 1.15 eV lower, and was set aside."]}, "run_times": ["a search for a fragment's layers with the learned potential PET-MAD (117 atoms): 2,998 s on 16 vCPUs (AMD EPYC).", "anneals by molecular dynamics, and relaxations with a learned potential, and not DFT (113 atoms): 100 s on one shared H100.", "relaxations with a learned potential, and not DFT, 2 runs (113 to 114 atoms): 2 to 8 s each on one shared H100.", "rev-vdW-DF2 relaxation of a slab in our DFT code, 10 runs (113 to 114 atoms): 94 to 482 s each on 16 vCPUs (AMD EPYC, Intel Xeon).", "rev-vdW-DF2 single point on a slab in our DFT code, with a search for lower electronic states, 5 runs (113 to 114 atoms): 47 to 445 s each on 16 vCPUs (AMD EPYC, Intel Xeon).", "a search for a fragment's poses with the learned potential PET-MAD (114 atoms): 221 s on 16 vCPUs (Intel Xeon).", "r²SCAN+rVV10 single point on a slab in our DFT code, with a search for lower electronic states, 3 runs (113 to 114 atoms): 181 to 189 s each on 16 vCPUs (AMD EPYC).", "optB88-vdW single point on a slab in our DFT code, with a search for lower electronic states, 3 runs (113 to 114 atoms): 60 to 223 s each on 16 vCPUs (AMD EPYC, Intel Xeon).", "RPBE single point on a slab in our DFT code, with a search for lower electronic states, 3 runs (113 to 114 atoms): 59 to 116 s each on 16 vCPUs (AMD EPYC, Intel Xeon).", "rev-vdW-DF2 force constants of an adsorbate by finite differences in our DFT code (114 atoms): 101 s on 16 vCPUs (AMD EPYC)."]}